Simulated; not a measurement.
{"formula": "La2Hf2O7", "space_group": "Cmc2_1", "property": "infrared spectrum", "method": {"name": "r²SCAN, from the harmonic vibrations at Γ and the Born charges", "program": "dft", "known_error": "In our tests of r²SCAN on 200 measured infrared and Raman lines of 41 crystals, half of the frequencies were within 1.6% and nine in ten within 7%, soft ones worst, but no intensity was compared with a measurement."}, "notes": ["By symmetry, the optical modes are 11A2, seen in Raman spectra alone; and 21A1 + 10B1 + 21B2, seen in both Raman and infrared spectra.", "Only a few kinds of bond are examined in naming a mode's motion, so it may also stretch others.", "The lines are at their harmonic, transverse frequencies. Stability away from Γ wasn't calculated. Intensities are areas, averaged over directions and for a mole of the formula as it's written. A relative one has the largest as 100, and is null where symmetry forbids the line. Brackets give the direction of the field that is absorbed. Only the main shares of the kinetic energy are given.", "The values leave out spin–orbit coupling.", "The remaining notes are on the crystal's structure and ground state.", "The gap in r²SCAN is typically 20 to 30% too narrow, by our tests."], "caution": "Some of these results are doubtful; see the notes after them.", "structure": {"cell": {"a": 4.076, "b": 27.328, "c": 5.754}, "sites": [["La", "4a", 0, 0.0572, 0], ["La", "4a", 0, 0.215, 0.4316], ["Hf", "4a", 0, 0.3418, 0.4513], ["Hf", "4a", 0, 0.446, 0.9676], ["O", "4a", 0, 0.0426, 0.4453], ["O", "4a", 0, 0.1495, 0.9508], ["O", "4a", 0, 0.2842, 0.6791], ["O", "4a", 0, 0.2911, 0.1886], ["O", "4a", 0, 0.39, 0.7403], ["O", "4a", 0, 0.4104, 0.2729], ["O", "4a", 0, 0.4866, 0.6432]], "relaxed_in": "r²SCAN", "starting_structure": "a guess, made by putting other elements into another crystal's structure, and relaxing or resizing it with learned potentials"}, "values": {"infrared_active_lines": 52, "strongest_line_cm-1": 261, "its_intensity_km_per_mol": 2048, "total_intensity_km_per_mol": 12211, "highest_polar_longitudinal_frequency_cm-1": 786, "lines": [{"frequency_cm-1": 35, "symmetry": "A1 (∥ c)", "relative_intensity": 3, "raman_active": true, "kinetic_energy": "La 76%, O 15%"}, {"frequency_cm-1": 54, "symmetry": "B2 (∥ b)", "relative_intensity": 0, "raman_active": true, "kinetic_energy": "La 44%, Hf 42%"}, {"frequency_cm-1": 64, "symmetry": "B1 (∥ a)", "relative_intensity": 0, "raman_active": true, "kinetic_energy": "La 68%, Hf 25%"}, {"frequency_cm-1": 72, "symmetry": "A2", "relative_intensity": null, "raman_active": true, "kinetic_energy": "Hf 58%, La 36%"}, {"frequency_cm-1": 85, "symmetry": "B2 (∥ b)", "relative_intensity": 2, "raman_active": true, "kinetic_energy": "Hf 53%, La 38%"}, {"frequency_cm-1": 85, "symmetry": "A1 (∥ c)", "relative_intensity": 7, "raman_active": true, "kinetic_energy": "La 66%, Hf 22%"}, {"frequency_cm-1": 98, "symmetry": "A2", "relative_intensity": null, "raman_active": true, "kinetic_energy": "La 74%, Hf 21%"}, {"frequency_cm-1": 99, "symmetry": "B2 (∥ b)", "relative_intensity": 6, "raman_active": true, "kinetic_energy": "Hf 46%, La 30%, O 24%"}, {"frequency_cm-1": 101, "symmetry": "A1 (∥ c)", "relative_intensity": 5, "raman_active": true, "kinetic_energy": "La 42%, Hf 42%, O 16%"}, {"frequency_cm-1": 104, "symmetry": "B1 (∥ a)", "relative_intensity": 6, "raman_active": true, "kinetic_energy": "Hf 59%, La 31%"}, {"frequency_cm-1": 104, "symmetry": "A2", "relative_intensity": null, "raman_active": true, "kinetic_energy": "La 62%, Hf 22%, O 16%"}, {"frequency_cm-1": 108, "symmetry": "A1 (∥ c)", "relative_intensity": 2, "raman_active": true, "kinetic_energy": "Hf 42%, La 40%, O 17%"}, {"frequency_cm-1": 119, "symmetry": "A2", "relative_intensity": null, "raman_active": true, "kinetic_energy": "Hf 79%, La 17%"}, {"frequency_cm-1": 123, "symmetry": "B2 (∥ b)", "relative_intensity": 1, "raman_active": true, "kinetic_energy": "La 54%, O 40%"}, {"frequency_cm-1": 124, "symmetry": "B1 (∥ a)", "relative_intensity": 11, "raman_active": true, "kinetic_energy": "La 51%, Hf 35%"}, {"frequency_cm-1": 130, "symmetry": "B2 (∥ b)", "relative_intensity": 0, "raman_active": true, "kinetic_energy": "La 88%"}, {"frequency_cm-1": 141, "symmetry": "A1 (∥ c)", "relative_intensity": 0, "raman_active": true, "kinetic_energy": "Hf 53%, La 30%, O 17%"}, {"frequency_cm-1": 155, "symmetry": "A1 (∥ c)", "relative_intensity": 10, "raman_active": true, "kinetic_energy": "La 41%, O 40%, Hf 19%"}, {"frequency_cm-1": 167, "symmetry": "B2 (∥ b)", "relative_intensity": 9, "raman_active": true, "kinetic_energy": "O 41%, La 38%, Hf 21%"}, {"frequency_cm-1": 179, "symmetry": "A1 (∥ c)", "relative_intensity": 0, "raman_active": true, "kinetic_energy": "Hf 47%, O 33%, La 21%"}, {"frequency_cm-1": 185, "symmetry": "B2 (∥ b)", "relative_intensity": 0, "raman_active": true, "kinetic_energy": "Hf 61%, La 22%, O 17%"}, {"frequency_cm-1": 201, "symmetry": "A2", "relative_intensity": null, "raman_active": true, "kinetic_energy": "O 78%"}, {"frequency_cm-1": 201, "symmetry": "A1 (∥ c)", "relative_intensity": 7, "raman_active": true, "kinetic_energy": "O 73%"}, {"frequency_cm-1": 206, "symmetry": "B1 (∥ a)", "relative_intensity": 26, "raman_active": true, "kinetic_energy": "O 77%, Hf 17%"}, {"frequency_cm-1": 218, "symmetry": "A1 (∥ c)", "relative_intensity": 16, "raman_active": true, "kinetic_energy": "O 65%, Hf 25%"}, {"frequency_cm-1": 218, "symmetry": "B2 (∥ b)", "relative_intensity": 9, "raman_active": true, "kinetic_energy": "O 70%, La 19%"}, {"frequency_cm-1": 236, "symmetry": "B2 (∥ b)", "relative_intensity": 3, "raman_active": true, "kinetic_energy": "O 88%"}, {"frequency_cm-1": 239, "symmetry": "A1 (∥ c)", "relative_intensity": 53, "raman_active": true, "kinetic_energy": "O 79%"}, {"frequency_cm-1": 244, "symmetry": "B2 (∥ b)", "relative_intensity": 1, "raman_active": true, "kinetic_energy": "O 74%, Hf 23%"}, {"frequency_cm-1": 255, "symmetry": "A1 (∥ c)", "relative_intensity": 5, "raman_active": true, "kinetic_energy": "O 86%"}, {"frequency_cm-1": 261, "symmetry": "B1 (∥ a)", "relative_intensity": 100, "raman_active": true, "kinetic_energy": "O 90%"}, {"frequency_cm-1": 267, "symmetry": "A2", "relative_intensity": null, "raman_active": true, "kinetic_energy": "O 96%"}, {"frequency_cm-1": 273, "symmetry": "B2 (∥ b)", "relative_intensity": 99, "raman_active": true, "kinetic_energy": "O 76%, Hf 21%"}, {"frequency_cm-1": 277, "symmetry": "B1 (∥ a)", "relative_intensity": 1, "raman_active": true, "kinetic_energy": "O 93%"}, {"frequency_cm-1": 279, "symmetry": "A2", "relative_intensity": null, "raman_active": true, "kinetic_energy": "O 99%"}, {"frequency_cm-1": 279, "symmetry": "A1 (∥ c)", "relative_intensity": 10, "raman_active": true, "kinetic_energy": "O 76%, Hf 20%"}, {"frequency_cm-1": 280, "symmetry": "B2 (∥ b)", "relative_intensity": 1, "raman_active": true, "kinetic_energy": "O 76%, Hf 17%"}, {"frequency_cm-1": 310, "symmetry": "B1 (∥ a)", "relative_intensity": 9, "raman_active": true, "kinetic_energy": "O 98%"}, {"frequency_cm-1": 327, "symmetry": "A1 (∥ c)", "relative_intensity": 0, "raman_active": true, "kinetic_energy": "O 94%"}, {"frequency_cm-1": 333, "symmetry": "B2 (∥ b)", "relative_intensity": 6, "raman_active": true, "kinetic_energy": "O 81%"}, {"frequency_cm-1": 334, "symmetry": "A1 (∥ c)", "relative_intensity": 4, "raman_active": true, "kinetic_energy": "O 86%"}, {"frequency_cm-1": 338, "symmetry": "A2", "relative_intensity": null, "raman_active": true, "kinetic_energy": "O 99%"}, {"frequency_cm-1": 346, "symmetry": "A2", "relative_intensity": null, "raman_active": true, "kinetic_energy": "O 99%"}, {"frequency_cm-1": 355, "symmetry": "B2 (∥ b)", "relative_intensity": 0, "raman_active": true, "kinetic_energy": "O 90%"}, {"frequency_cm-1": 356, "symmetry": "B1 (∥ a)", "relative_intensity": 0, "raman_active": true, "kinetic_energy": "O 100%"}, {"frequency_cm-1": 409, "symmetry": "A1 (∥ c)", "relative_intensity": 15, "raman_active": true, "kinetic_energy": "O 96%"}, {"frequency_cm-1": 437, "symmetry": "A1 (∥ c)", "relative_intensity": 2, "raman_active": true, "kinetic_energy": "O 93%"}, {"frequency_cm-1": 457, "symmetry": "A1 (∥ c)", "relative_intensity": 17, "raman_active": true, "kinetic_energy": "O 98%", "motion": "stretches Hf–O"}, {"frequency_cm-1": 460, "symmetry": "B2 (∥ b)", "relative_intensity": 11, "raman_active": true, "kinetic_energy": "O 95%", "motion": "stretches Hf–O"}, {"frequency_cm-1": 463, "symmetry": "B2 (∥ b)", "relative_intensity": 2, "raman_active": true, "kinetic_energy": "O 98%"}, {"frequency_cm-1": 509, "symmetry": "B2 (∥ b)", "relative_intensity": 12, "raman_active": true, "kinetic_energy": "O 97%", "motion": "stretches Hf–O"}, {"frequency_cm-1": 562, "symmetry": "A1 (∥ c)", "relative_intensity": 10, "raman_active": true, "kinetic_energy": "O 100%", "motion": "stretches Hf–O"}, {"frequency_cm-1": 564, "symmetry": "B2 (∥ b)", "relative_intensity": 19, "raman_active": true, "kinetic_energy": "O 98%", "motion": "stretches Hf–O"}, {"frequency_cm-1": 568, "symmetry": "A2", "relative_intensity": null, "raman_active": true, "kinetic_energy": "O 98%", "motion": "stretches Hf–O"}, {"frequency_cm-1": 571, "symmetry": "B1 (∥ a)", "relative_intensity": 29, "raman_active": true, "kinetic_energy": "O 98%", "motion": "stretches Hf–O"}, {"frequency_cm-1": 577, "symmetry": "A2", "relative_intensity": null, "raman_active": true, "kinetic_energy": "O 98%", "motion": "stretches Hf–O"}, {"frequency_cm-1": 597, "symmetry": "B1 (∥ a)", "relative_intensity": 36, "raman_active": true, "kinetic_energy": "O 98%", "motion": "stretches Hf–O"}, {"frequency_cm-1": 602, "symmetry": "B2 (∥ b)", "relative_intensity": 0, "raman_active": true, "kinetic_energy": "O 98%", "motion": "stretches Hf–O"}, {"frequency_cm-1": 605, "symmetry": "A1 (∥ c)", "relative_intensity": 25, "raman_active": true, "kinetic_energy": "O 98%", "motion": "stretches Hf–O"}, {"frequency_cm-1": 639, "symmetry": "A1 (∥ c)", "relative_intensity": 0, "raman_active": true, "kinetic_energy": "O 95%", "motion": "stretches Hf–O"}, {"frequency_cm-1": 672, "symmetry": "B2 (∥ b)", "relative_intensity": 1, "raman_active": true, "kinetic_energy": "O 95%", "motion": "stretches Hf–O"}, {"frequency_cm-1": 774, "symmetry": "A1 (∥ c)", "relative_intensity": 0, "raman_active": true, "kinetic_energy": "O 98%", "motion": "stretches Hf–O"}, {"frequency_cm-1": 775, "symmetry": "B2 (∥ b)", "relative_intensity": 4, "raman_active": true, "kinetic_energy": "O 100%", "motion": "stretches Hf–O"}]}, "ground_state": {"method": "r²SCAN", "program": "dft", "energy_above_hull_meV_per_atom": 64, "magnetic_order": "none"}, "notes_on_the_results": {"notes": ["The second strongest line, at 273 cm⁻¹, is 99% as strong as the strongest, so a small error could make them change places.", "The Born charges, as means over directions and each element's atoms, are 4.12 for La, 5.35 for Hf and −2.70 for O. A line's dipole needn't follow from the mean Born charges, since their principal values run from −4.52 to −1.40 for O.", "The remaining notes are on the crystal's structure and ground state.", "The crystal lies 64 meV per atom above another structure of this formula, one from the Materials Project in space group Fd-3m."]}, "run_times": {"this_property": ["r²SCAN DFPT Γ-point phonons, permittivity and Born charges with their ground state (22 atoms, 40 k-points, further k-points of its own for the field's response): 1.8 min on 16 vCPUs (AMD EPYC)."]}}